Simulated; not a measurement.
{"formula": "AgGeF5", "space_group": "C2/c", "property": "large polarons", "method": {"name": "r²SCAN, by Fröhlich's model and Feynman's solution of it, from the band masses, the Born charges and the vibrations at Γ", "program": "dft", "known_error": "In our tests on six simple semiconductors and halides, the electrons' coupling lay within 20% of the value that follows from measurements in five (listed by Devreese, arXiv:cond-mat/0004497) and was half of it in CuCl (whose measured phonon we took from memory), and holes, edges of d or f bands and compounds of Pb, Bi or Po weren't tested."}, "notes": ["Masses are in electron masses, at the polar phonons' energy from each band edge, and α is the Fröhlich coupling. The model leaves out short-range forces, which can trap a carrier whatever its α.", "Here k is in the reciprocal vectors of the cell that is given.", "The remaining notes are on the crystal's structure and ground state.", "r²SCAN puts Cu's and Ag's filled d levels too high, so such a compound's gap is typically 1 to 2 eV too narrow, and can close."], "values": {"electron_frohlich_coupling": 4.04, "electron_polaron_binding_meV": 169, "electron_polaron_mass_m_e": 1.4, "hole_frohlich_coupling": null, "hole_polaron_binding_meV": null, "hole_polaron_mass_m_e": null, "mean_longitudinal_polar_phonon_meV": 39}, "structure": {"cell": {"a": 8.559, "b": 9.719, "c": 6.117, "beta": 125.13}, "sites": [["Ag", "4e", 0, 0.1296, 0.25], ["Ge", "4c", 0.25, 0.25, 0], ["F", "4e", 0, 0.6821, 0.25], ["F", "8f", 0.1588, 0.0887, 0.0122], ["F", "8f", 0.2378, 0.3068, 0.2651]], "relaxed_in": "r²SCAN", "starting_structure": "a calculated one from the Alexandria database"}, "ground_state": {"method": "r²SCAN", "program": "dft", "energy_above_hull_meV_per_atom": 0, "magnetic_order": "none"}, "notes_on_the_results": {"notes": ["ε∞ is 2.19 and ε₀ is 5.78, and 1/ε∞ − 1/ε₀, as a mean over directions, is 0.278. The longitudinal polar modes that screen most lie between 15 and 85 meV. One mean stands for them only roughly.", "Electrons, at Γ: the conductivity mass is 0.55, and α uses ⟨√m⟩² = 0.55. Summed over the polar modes, α is 4.04, and with a mean phonon of 39 meV the length √(ħ/2mω) is 13.2 Å. The polaron is bound by 169 meV, and its mass is 1.4.", "Holes, at a point near k = (0.13, 0, 0.38): the conductivity mass is 17, and α uses ⟨√m⟩² = 19, over 2 bands. Summed over the polar modes, α is 23.23, and with a mean phonon of 40 meV the length √(ħ/2mω) is 2.3 Å. The polaron is bound by 2390 meV, and its mass is 140000. With the band's anisotropy, the coupling is taken to add to the polaron's mass as α = 26.17 would in a round band. The bands' mixing, which is left out, would make the polaron heavier. By direction and band, the masses run from about 9.1 to 38 or more, so one mass stands for them only roughly. The polaron's binding and mass are unsure, since so strongly coupled a carrier may well trap itself and hop, which a large polaron's model doesn't describe. None of these numbers for the holes counts as a value, since in r²SCAN another valley at a point near k = (0.7, 0, 0.01), or a flat stretch of the band, lies within 0.05 eV of their edge, and the model leaves that out."]}, "run_times": {"this_property": ["r²SCAN DFPT Γ-point phonons, permittivity and Born charges with their ground state (14 atoms, 80 k-points, further k-points of its own for the field's response): 54 s on 16 vCPUs (AMD EPYC).", "r²SCAN single point with band energies, 2 runs (14 atoms, 48 k-points): 9 s (bands at 105 k-points) and 11 s (bands at 197 k-points) on 16 vCPUs (AMD EPYC).", "r²SCAN single point with band energies, 4 runs (14 atoms, 48 k-points): from 7 s (bands at 1 k-point) to 12 s (bands at 20 k-points) on 4 vCPUs (AMD EPYC), summing to 39 s.", "Together these used 22 vCPU-minutes."]}}